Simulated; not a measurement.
{"formula": "Re2P", "space_group": "Pnma", "property": "relaxed structure and ground state", "method": {"name": "BEEF-vdW", "program": "VASP 6.6.1", "in_general": "The crystal is relaxed with density functional theory in VASP, a plane-wave PAW code, using BEEF-vdW, a nonlocal van der Waals functional that was trained on molecules, solids and surfaces, with spin. DFT starts from a learned potential's guess (PET-MAD or PET-OMat) where that lies near the starting structure, and from the starting structure too where the guess goes far. A few collinear magnetic orders are tried wherever a moment survives, and the relaxation keeps the starting symmetry unless such an order lowers it. All this is at 0 K, for perfectly ordered crystals, without zero-point energy, spin–orbit coupling or a Hubbard U. VASP gives the energies, forces and stresses, and our own optimiser moves the atoms and the cell, with the stress corrected for the finite cutoff."}, "values": {"volume_Å3_per_atom": 13.84, "density_g_per_cm3": 16.14, "formation_energy_eV_per_atom": -0.276, "band_gap_eV": 0.0, "magnetic_order": "none"}, "structure": {"cell": {"a": 5.563, "b": 2.953, "c": 10.106}, "sites": [["Re", "4c", 0.1468, 0.25, 0.2134], ["Re", "4c", 0.1746, 0.25, 0.9354], ["P", "4c", 0.0975, 0.25, 0.6019]], "relaxed_in": "BEEF-vdW", "starting_structure": "a measured one from the Crystallography Open Database", "before_relaxation": {"space_group": "Pnma", "cell": {"a": 5.54, "b": 2.939, "c": 10.04}, "sites": [["Re", "4c", 0.148, 0.25, 0.215], ["Re", "4c", 0.1705, 0.25, 0.9345], ["P", "4c", 0.105, 0.25, 0.61]]}}, "measured": ["Measured at an unlisted temperature: a = 5.540 Å, b = 2.939 Å and c = 10.040 Å (Wyckoff, Crystal Structures, volume 1, 1963; COD 9009204). The relaxed volume is 1.6% larger. In the measured cell, the relaxed fractional coordinates put every atom within 0.10 Å of its measured place."], "notes_on_the_results": {"notes": ["Relaxed Re₂P: space group Pnma, 12 atoms in the primitive cell, 13.84 Å³ per atom, 16.14 g/cm³", "Neighbours: Re1 has 4 P (2 at 2.34 and 2 at 2.74 Å, the nearest two 78° apart) and 9 Re at 2.76 to 2.95 Å. Re2 has 3 P (1 at 2.38 and 2 at 2.57 Å) and 9 Re at 2.76 to 2.95 Å [1 more P at 3.23 Å]. P has 7 Re at 2.34 to 2.74 Å and 2 P at 2.76 Å.", "Formation energy: −0.276 eV per atom, from hcp Re (space group P6_3/mmc) and black P (space group Cmce; measured enthalpies usually start from red P or else from white P, which lies higher).", "Magnetism: no moments. No lower state came from starting with parallel spins.", "Band gap (BEEF-vdW): none, so it is a metal. The density of states at the Fermi level, averaged over about 0.1 eV, is 0.46 per eV per atom."]}, "run_times": {"this_calculation": ["VASP, BEEF-vdW single point, 4 runs (12 atoms): from 49 s (24 k-points, spin-polarised, light settings) to 2.9 min (270 k-points) on 16 vCPUs (Intel Xeon), summing to 7.1 min.", "The learned potential PET-OMat, finite-difference Hessian to precondition DFT's relaxation, 2 runs (12 atoms): 10 to 13 s each on 4 vCPUs (AMD EPYC).", "VASP, BEEF-vdW relaxation, 2 runs (12 atoms): 5.2 min (112 k-points, 6 steps) and 7.4 min (270 k-points, 3 steps) on 16 vCPUs.", "VASP, BEEF-vdW single point with band energies (12 atoms, 270 k-points, bands at 150 k-points): 3.3 min on 16 vCPUs (Intel Xeon).", "Together these used 6.2 vCPU-hours."]}}